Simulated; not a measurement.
{"formula": "Co2Ni8Zn", "space_group": "C2/m", "property": "orbital make-up of the electronic states", "method": {"name": "r²SCAN, with Löwdin's projections of the states", "program": "our DFT code", "known_error": "In our tests on 61 crystals, our DFT code and VASP agreed within 0.05 eV on a centre and 1 point on a share nine times in ten, but another choice of orbitals often changes a share by 10 to 60% of itself, and typically moves a centre by 0.1 eV, or by 0.3 for an early metal's d and 0.7 for a metal's p."}, "notes": ["Our DFT code projects the states on free atoms' orbitals, made orthogonal by Löwdin's method, and our own script averages over energy, so counts and shares are approximate.", "A shell's centre is the mean energy of the middle 80% of its filled states, over all its element's atoms, and its marks are the means around their 10% and 90% points. Its count includes its share of the bonds, so a formally empty shell has one too.", "In our tests against measurement (in arXiv:1505.05245 and arXiv:2007.11150), r²SCAN put the d states of Zn and Cd 1.6 to 3.2 eV too high.", "Energies are from the Fermi level, and states are counted down to −12 eV, or −17 for Zn 3d. A shell may have gaps between its marks, so its centre is a mean and needn't be a level. Weight in a distant band can pull a mark far out, and the centre too.", "Densities of states are of both spins, and are converged to about 5%, except beside narrow peaks and in dips. Those at the Fermi level are averaged over about 0.1 eV, so beside a steep edge they take in its tail.", "The rest of the states lies in shells that aren't named, such as most elements' outer s, or in no orbital, as between the atoms. Most metals' empty p shells aren't projected on, so their neighbours' counts and shares take in part of that weight.", "The remaining notes are on the crystal's structure and ground state.", "r²SCAN puts the magnetic metals Cr, Fe and Co too low in energy beside many of their compounds, so one that has been made can seem unstable, most of all where that element is among its competing phases.", "r²SCAN can give a metal moments that are too large, or that the real one lacks, and can choose the wrong order."], "values": {"filled_shells": {"Co 3d": {"electrons_per_atom": 7.7, "centre_eV": -3.05, "lower_mark_eV": -5.0, "upper_mark_eV": -0.9}, "Ni 3d": {"electrons_per_atom": 8.8, "centre_eV": -2.27, "lower_mark_eV": -4.2, "upper_mark_eV": -0.8}, "Zn 3d": {"electrons_per_atom": 10.0, "centre_eV": -7.46, "lower_mark_eV": -7.6, "upper_mark_eV": -6.6}}, "states_at_the_fermi_level_per_eV_per_atom": 0.82, "mean_states_per_eV_per_atom_in_ranges_from_the_fermi_level": {"−1.5 to 0 eV": 1.6, "−0.3 to 0 eV": 0.82, "0 to 0.3 eV": 0.95, "0 to 1.5 eV": 0.72}, "shares_at_the_fermi_level_percent": {"Ni 3d": 70, "Co 3d": 19, "the rest": 11}, "states_at_the_fermi_level_per_eV_per_atom_of_its_element": {"Co 3d": 0.86, "Ni 3d": 0.79, "Zn 3d": 0.015}}, "structure": {"cell": {"a": 12.651, "b": 3.516, "c": 5.485, "beta": 104.46}, "sites": [["Co", "4i", 0.2708, 0, 0.3643], ["Ni", "4i", 0.0916, 0, 0.4584], ["Ni", "4i", 0.1836, 0, 0.909], ["Ni", "4i", 0.3619, 0, 0.8131], ["Ni", "4i", 0.452, 0, 0.2776], ["Zn", "2a", 0, 0, 0]], "relaxed_in": "r²SCAN", "starting_structure": "a calculated one from the Alexandria database"}, "ground_state": {"method": "r²SCAN", "program": "our DFT code", "energy_above_hull_meV_per_atom": 19, "magnetic_order": "ferromagnetic"}, "notes_on_the_results": {"notes": ["Within 1.5 eV of the Fermi level the density of states, per eV and atom and averaged over about 0.1 eV, is highest (2.78) at −1.15 eV. Within 1.5 eV of the Fermi level it is lowest (0.32) at the upper end of that range."]}, "run_times": {"this_property": ["Our DFT code, r²SCAN single point with density of states (11 atoms, 847 k-points, 4,693-point k-mesh for the density of states, spin-polarised): 5.1 min on 16 vCPUs (AMD EPYC)."]}}